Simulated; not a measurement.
{"formula": "La2Ti3VO10", "space_group": "I-4m2", "property": "surface energy and work function", "of": {"face": "(1 0 1)", "terminations": ["O, with La at 0.32 Å, O at 0.61 Å and VO at 0.97 Å beneath it as cut", "La, with O at 0.24 Å beneath it as cut"]}, "method": {"name": "r²SCAN on a slab", "program": "dft", "known_error": "In our r²SCAN tests on four faces of Fe and Ni, work functions were 0.25 to 1.0 eV too low, and Fe's mean surface energy matched measurement; other magnets' are untested."}, "notes": ["The slab was started in the crystal's magnetic order, and no other was tried at the face.", "The surface stress is rough: in our test on one face of a metal, it went from 0.8 to 1.9 N/m with the mesh and the thickness.", "The moments are sizes, for each element's outermost atoms, however deep those lie. Each is within a sphere whose radius is about 0.4 of its atom's shortest bond, so a change in that bond at the face changes the value by that alone.", "The cut breaks 20.8 La–O (2.48 to 2.91 Å), 6.3 Ti–O (1.96 to 2.01 Å) and 2.1 V–O (1.96 Å) bonds per nm², for the two new faces together.", "The slab's two sides differ, so its energy and stress are their means, and any pair of numbers is in the order of the terminations.", "In r²SCAN+U (U = 1.4 eV on Ti and 1 eV on V) the crystal is a metal. Here it's relaxed and cut without the U, which our slabs keep only for closed shells, or for magnets with a clear gap. The slab's d or f electrons may still have settled in other orbitals than the crystal's, which isn't checked directly.", "The slab's atoms weren't shaken in DFT, so any distortion that orders the orbitals at the face may have been missed. In our tests with a U on six faces whose ions have a choice of orbitals, shaking lowered two surface energies, by 12 and 23%.", "The slab is bare and stoichiometric. A learned potential (PET-OMat) chose its cut and starting positions, from which r²SCAN relaxed it, with its middle held. A reconstruction may have been missed, and no other thickness was tried.", "The remaining notes are on the crystal's structure and ground state.", "Without a U, r²SCAN can turn an insulating oxide or halide with moments into a metal.", "r²SCAN can give a metal moments that are too large, or that the real one lacks, and can choose the wrong order."], "caution": "The crystal's structure or ground state is in some doubt; see the notes after the results.", "structure": {"cell": {"a": 3.919, "c": 24.162}, "sites": [["La", "4e", 0, 0, 0.4138], ["Ti", "2a", 0, 0, 0], ["Ti", "4e", 0, 0, 0.1666], ["V", "2c", 0, 0.5, 0.25], ["O", "4e", 0, 0, 0.0793], ["O", "4e", 0, 0, 0.2427], ["O", "4f", 0, 0.5, 0.0022], ["O", "4f", 0, 0.5, 0.1613], ["O", "4f", 0, 0.5, 0.6489]], "relaxed_in": "r²SCAN", "starting_structure": "a calculated one from the Alexandria database", "slab": {"atoms": 64, "thickness_A": 15.5, "surface_cell": {"a": 3.92, "b": 12.39, "gamma": 80.9}}}, "values": {"mean_surface_energy_J_per_m2": 1.22, "work_function_eV": [2.69, 2.84], "mean_tensile_surface_stress_averaged_over_directions_N_per_m": 1.6, "outer_atoms_move_out_from_slab_middle_A": [{"O": -0.09}, {"La": -0.28}], "moment_within_spheres_of_topmost_atoms_μB": [{"V": 1.65}, {"V": 1.47}], "their_moment_within_spheres_in_the_crystal_μB": [{"V": 1.51}, {"V": 1.51}]}, "ground_state": {"method": "r²SCAN", "program": "dft", "energy_above_hull_meV_per_atom": 59, "magnetic_order": "antiferromagnetic"}, "notes_on_the_results": {"notes": ["Another cut of this face gives 1.2 J/m², as the mean of its two sides.", "The remaining notes are on the crystal's structure and ground state.", "A non-collinear magnetic order, of which none was calculated, is likely to be lower.", "In its magnetic order, a distortion shifts atoms by up to 0.04 Å, which is averaged out in the structure that is given."]}, "run_times": {"this_property": ["The learned potential PET-OMat, first guess at the structure, which DFT may not use (32 atoms): 8 s on 4 vCPUs (AMD EPYC).", "The learned potential PET-OMat, screening and relaxations of candidate slabs, 4 runs: from 97 s (at most 96 atoms, 1 face) to 8.4 min (at most 170 atoms, 4 faces) on 16 vCPUs (AMD EPYC), summing to 17 min.", "r²SCAN relaxation in a fixed cell, 4 runs (spin-polarised, cell with vacuum): from 3.4 min (32 atoms, 50 k-points, 7 steps) to 15 min (64 atoms, 30 k-points, 8 steps) on 16 vCPUs, summing to 35 min.", "r²SCAN single point, 7 runs (spin-polarised): from 1.7 min (32 atoms, 98 k-points, cell with vacuum) to 17 min (64 atoms, 70 k-points, cell with vacuum) on 16 vCPUs, summing to 51 min.", "Together these used 28 vCPU-hours.", "These runs were for 4 cuts of its faces together."]}}